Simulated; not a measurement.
{"fragment": "SiH3N(CH3)2", "formula": "SiC2H9N", "covered_by": "N(CH3)2*, 4 in the cell, or 3.4 a nm²", "face": "CoSi(100)", "about": "Part of a network of reactions for the thermal atomic layer deposition of CoSi on itself. The slab was cut from the crystal at rev-vdW-DF2's lattice (a = 4.419 Å), and is 7.5 Å thick, with its lowest 50% of atoms held and Co and Si outermost. In rev-vdW-DF2 it had the lowest surface energy, by only 1 to 3%, of 29 endings of 6 low-index faces that aren't polar, each in its smallest cell, at chemical potentials midway between those of the film's equilibria with its two neighbouring solids. In rev-vdW-DF2's tests of this slab with Cl, CO and an adatom, a finer k-mesh than the energies' moved an energy of adsorption by up to 0.008 eV (0.5%), a wider cell (where the site was the same) by 0.005 eV (0.3%), and more held layers by 0.01 eV (0.7%), where the percentages are of those energies' mean size. The clean slab has no moment in rev-vdW-DF2, but r²SCAN+rVV10 has a magnetic state that is 20 meV an atom lower, which isn't used.", "method": "Plane-wave PAW DFT in our DFT code. rev-vdW-DF2 made the structures and vibrations, from starts that learned potentials proposed, and r²SCAN+rVV10, optB88-vdW and RPBE are single points on those structures. optB88-vdW is close kin to rev-vdW-DF2, so their agreement shows little. RPBE has no dispersion, so it binds large fragments too weakly, to the slab and to each other. A star marks what is adsorbed. Energies are electronic, with no zero-point energy unless they say so. PET-MAD ran with D3 dispersion. The slab is Co48Si48, with its lowest 48 atoms held, in a cell of 1.17 nm² by 27.5 Å, with a dipole correction. Its k-mesh is 2×2 shifted for structures and 3×3 for energies, which are extrapolated from a Gaussian smearing of 0.2 eV. Each energy had a search for lower electronic states. rev-vdW-DF2's also tested for a magnet, and the other methods have spin only where it found one. In a bond or a structure the slab's atoms are marked (s) and the layer's (l), and z is from the slab's highest atom under the layer alone. Atoms count as bonded within 1.22 times the sum of their covalent radii plus 0.1 Å, and hollows of different stacking aren't told apart. Wavenumbers are with the slab held still, so by the reduced mass the stretch of a bond to one of its atoms is too low, by up to about half where that atom is much the lighter. The layer is held still too, so the stretch of a heavy atom's bond to one of its light atoms can be several times too low. The layer's copies are spectators, and whatever the equation names is added to them. Every structure has that same count, which stay whole on the slab but are arranged anew, and its energy is taken against the layer alone, as its own search arranged it, which needn't be the lowest way. What is added can squeeze the spectators into the rest of a small cell, which can cost more than on a wide face at this coverage. Only a metal atom that is added, bare or in a complex, may bond to spectators, and not if one of its ligands is their like. Any other bond to one counts as another species, and so as another step. Whether such a layer would form, or last at a process's temperature, isn't tested here.", "the_layer_alone_in_rev-vdW-DF2": {"copies_by_their_bonds": {"N to 1 Co and 1 Si": 4}}, "known_errors": ["Against 9 binding energies of H, O and small molecules on Ru, Rh and Ir, derived from measurements, the mean absolute error was 0.33 eV (29% of the mean size) in rev-vdW-DF2, 0.49 (43%) in r²SCAN+rVV10, 0.33 (29%) in optB88-vdW and 0.29 (25%) in RPBE. In rev-vdW-DF2, all of them were too strong. RPBE's error is mostly that of NH₃ and two alkanes, which it binds too weakly or not at all. In rev-vdW-DF2, 7 differences between them of over 0.2 eV (0.61 on average) were 25% off, and 100% had the right sign. So rev-vdW-DF2 missed our pass mark (0.2 eV and 25%, with differences under 50% off and 85% right in sign). Trends between faces are barely tested. No measured case had a halogen, a precursor or a large ligand, or was on Mo or a compound.", "That check is of clean faces. Among spectators only two values were checked, water's binding among O on Ru and CO's barrier to burning among O on Rh (with 0.44 of a layer, against the measured 0.5), and the mean absolute error was 0.18 eV (20% of the mean size) in rev-vdW-DF2, 0.33 (37%) in r²SCAN+rVV10, 0.18 (21%) in optB88-vdW and 0.27 (30%) in RPBE. These are too few for a pass.", "A lower arrangement may exist. A fragment that is no step's reactant has seldom had such a start.", "Of 161 random states and tops on covered faces, a search twice as long from another seed found one lower by over 0.1 eV for 29 (18%), by 1.12 eV at most, and only a higher one for 25. It found one for 1 of the 2 that had none.", "In 14 random cases with no spin in the narrower cells, VASP's r²SCAN+rVV10 gave the saddles' heights over their two ends within 0.008 eV of this program's on average (1.0% of their mean size), and 0.04 eV at worst."], "search": "The learned potential PET-MAD relaxed 56 starts, and then 32 changes to the lowest. The starts brought the free molecule down onto the layer or into a hole in it, or took its poses from the clean face, so a lower form may lie behind a barrier. Some were set aside, as it broke up (5 starts); a spectator rose out of contact with the slab (1 start). Another learned potential relaxed the lowest again. DFT relaxed 6 of the proposed structures.", "reaction": "SiH3N(CH3)2(g) → SiH3N(CH3)2*", "its_energy_eV": {"covered": {"rev-vdW-DF2": -1.16, "r²SCAN+rVV10": -1.5, "optB88-vdW": -1.14, "RPBE": 0.75, "range": "2.25 eV, 198% of their mean size (0.36 eV without RPBE)", "signs": "differ, but only by RPBE's"}, "clean": {"rev-vdW-DF2": -2.05, "r²SCAN+rVV10": -2.34, "optB88-vdW": -1.97, "RPBE": -0.81}}, "rise_from_the_clean_face_eV": {"rev-vdW-DF2": 0.89, "r²SCAN+rVV10": 0.85, "optB88-vdW": 0.83, "RPBE": 1.55, "range": "0.72 eV, 70% of their mean size (0.06 eV without RPBE)", "signs": "agree"}, "entrance": "PET-MAD pressed the molecule through the layer onto the slab and lifted it off in several ways, and DFT relaxed only the highest point of the lowest one or two, with the height of its centre held and springs that keep its bonds from stretching far, which can raise it. A point whose layer then moved by over 0.8 Å is passed over, so the easiest way in may be lower. It lay 3.6 Å from the slab, and at -0.29 eV against the free molecule in rev-vdW-DF2. So no clear barrier over the gas was seen, but the potential may hide one further in. The layer moved by up to 0.3 Å in that relaxation, so a point further in may lie higher.", "in_rev-vdW-DF2": {"bonded": "N to 1 Si; Si to 1 Co and 1 Si; H to 1 Co", "bonded_on_the_clean_face": "N to 1 Si; Si to 1 Co and 1 Si; H to 1 Co", "bonds_to_the_slab_Å": {"N5–Si(s)": [2.06], "Si10–Co(s)": [2.22], "Si10–Si(s)": [2.7], "H11–Co(s)": [1.5]}, "own_bonds_Å": {"C1–N5": 1.47, "N5–C6": 1.47, "N5–Si10": 1.85, "Si10–H11": 1.8, "Si10–H12": 1.5, "Si10–H13": 1.5}, "bader_charge_e": -0.23, "bader_charges_e": {"C1": 0.3, "N5": -1.48, "C6": 0.28, "Si10": 2.19}, "work_function_eV": {"the_layer_alone": 3.45, "with_it": 3.28}, "wavenumbers_cm-1": "107 134 143 183 192 215 281 299 336 375 428 459 505 582 773 825 875 914 934 1024 1073 1127 1140 1213 1373 1403 1408 1416 1430 1434 1958 2077 2094 2884 2906 2961 2981 3002 3060", "to_the_nearest_spectators_Å": ["H2–H(l) 1.90", "H7–H(l) 2.13", "H11–C(l) 2.53"], "structure_Å": "C1 0.00 0.00 2.65; H2 0.85 0.61 2.33; H3 0.20 -1.05 2.39; H4 -0.12 0.09 3.75; N5 -1.22 0.44 1.96; C6 -2.34 -0.42 2.37; H7 -3.26 -0.11 1.85; H8 -2.48 -0.36 3.46; H9 -2.14 -1.46 2.06; Si10 -1.61 2.26 2.05; H11 -2.00 3.80 1.22; H12 -2.76 2.28 3.03; H13 -0.44 2.74 2.87; Si(s) -0.87 0.73 -0.05; Co(s) -1.88 2.98 -0.03; H(l) 2.42 1.50 1.74; H(l) -4.68 1.02 2.98; C(l) -3.53 5.48 2.33"}, "doubts": ["Some of these results are doubtful; see the notes after them."], "notes_on_the_results": {"doubts": ["On PET-MAD 6 of 56 starts of SiH3N(CH3)2* broke up, so it may split where it reaches the slab, as most of those starts put it in a ready hole in the layer. Its state is only the lowest that stayed whole.", "In rev-vdW-DF2 2 of 5 starts of SiH3N(CH3)2* on the clean face didn't stay as they were. The lowest of those became SiH2N(CH3)2* + H*, 0.10 eV below the given state, which may be short-lived.", "On PET-MAD 37 of 112 starts of SiH3N(CH3)2* on the clean face broke up, so it may split as it lands. Its state is only the lowest that stayed whole."]}, "run_times": ["a search for a fragment's layers with the learned potential PET-MAD (168 atoms): 3,840 s on 16 vCPUs (AMD EPYC).", "anneals by molecular dynamics, and relaxations with a learned potential, and not DFT (132 atoms): 106 s on one shared H100.", "relaxations with a learned potential, and not DFT, 2 runs (132 to 145 atoms): 1 s each on one shared H100.", "rev-vdW-DF2 relaxation of a slab in our DFT code, 11 runs (132 to 145 atoms): 97 to 380 s each on 16 vCPUs (AMD EPYC, Intel Xeon).", "rev-vdW-DF2 single point on a slab in our DFT code, with a search for lower electronic states, 7 runs (132 to 145 atoms): 31 to 1,105 s each on 16 vCPUs (AMD EPYC, Intel Xeon).", "a search for a fragment's poses with the learned potential PET-MAD (109 atoms): 1,378 s on 16 vCPUs (AMD EPYC).", "a search for a fragment's poses among spectators with the learned potential PET-MAD (145 atoms): 1,914 s on 16 vCPUs (Intel Xeon).", "r²SCAN+rVV10 single point on a slab in our DFT code, with a search for lower electronic states, 4 runs (132 to 145 atoms): 180 to 387 s each on 16 vCPUs (AMD EPYC, Intel Xeon).", "optB88-vdW single point on a slab in our DFT code, with a search for lower electronic states, 4 runs (132 to 145 atoms): 86 to 242 s each on 16 vCPUs (AMD EPYC, Intel Xeon).", "RPBE single point on a slab in our DFT code, with a search for lower electronic states, 4 runs (132 to 145 atoms): 48 to 96 s each on 16 vCPUs (AMD EPYC, Intel Xeon).", "rev-vdW-DF2 force constants of an adsorbate by finite differences in our DFT code, 3 runs (145 atoms): 506 to 2,376 s each on 16 vCPUs (AMD EPYC, Intel Xeon).", "rev-vdW-DF2 relaxation with a molecule's height held in our DFT code, with the learned potential PET-MAD choosing the steps, 2 runs (145 atoms): 123 to 163 s each on 16 vCPUs (AMD EPYC)."]}